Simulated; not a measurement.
{"material": "amorphous Hf₀.₆Si₀.₄O₂ on monolayer WSe₂", "family": "amorphous insulators on monolayer channels", "design": {"channel": "WSe2", "host": "Hf", "guest": "Si", "share": 0.4, "nitrogen": 0}, "what": "one cell of amorphous Hf₀.₆Si₀.₄O₂", "formula": "Hf21O70Si14", "method": "Quenched from the melt with the learned potential PET-MAD, which also gave the vibrations, and relaxed with its cell in r²SCAN (our DFT code). The gap with vibrations is from one snapshot, so its difference from the gap at rest is noisy. A gap is at Γ. It passes over one filled level for every 20 anions, and up to as many empty ones that are spread over fewer than ten atoms. The optical permittivity is from r²SCAN in VASP.", "check_against_measurements": {"summary": "This method failed its check, against 20 barriers for holes by photoemission on MoS₂ and WS₂ of one or more layers. A change of insulator was 1.31 eV off (root mean square), where 0.5 was allowed and predicting no change gives 1.28. The values were 1.0 eV off, and the worst, one each of TiO₂ and ZnO, 2.5 eV. Three changes of channel on silica were 0.95 eV off, against 0.57. Six conduction edges by internal photoemission were from 0.4 eV too low to 1.4 eV too high. These figures are from before hydrogen was tethered to the anions in the melt. The channel's gap, which the barrier for electrons subtracts, is unchecked, as are the density, the permittivity and the bonds.", "properties": {}}, "caveats": ["By our own rule, a cell is partly crystallised if its cations' strongest Bragg peak is over half a perfect crystal's. Glassy ones have 0.15 to 0.4 of it, and some lie between.", "The hybrid's gaps of these glasses can miss those of real films by about 2 eV either way. Silica's is 9.9 eV against a measured 8.9 (Afanas'ev and Stesmans, 2000)."], "quench_ps": 13.8, "partly_crystallised": false, "density_g_cm3": 5.402, "optical_permittivity_zz": 2.932, "gap_ev": {"r2scan": 5.252, "hse06": 6.335, "dielectric_dependent_pbe0": 7.976, "dielectric_dependent_pbe0_with_vibrations": 7.633}, "cations": {"Hf": {"anions_around": 5.524, "median_bond_angstrom": 2.082}, "Si": {"anions_around": 4.0, "median_bond_angstrom": 1.626}}, "largest_force_left_ev_angstrom": 0.062, "structure_from_learned_potential": {"lattice_angstrom": [[11.731, 0.0, 0.0], [0.0, 11.731, 0.0], [0.0, 0.0, 11.731]], "sites_fractional": [["O", 0.1483, 0.4706, 0.559], ["O", 0.8425, 0.0785, 0.0049], ["O", 0.688, 0.2833, 0.8923], ["O", 0.2872, 0.9006, 0.9766], ["O", 0.1181, 0.6584, 0.3771], ["O", 0.5123, 0.3293, 0.489], ["Hf", 0.3743, 0.2646, 0.7466], ["Hf", 0.6524, 0.6639, 0.8136], ["Si", 0.561, 0.4494, 0.4537], ["Hf", 0.7864, 0.4471, 0.9302], ["Hf", 0.5192, 0.0277, 0.683], ["Hf", 0.2752, 0.9669, 0.5548], ["Hf", 0.791, 0.093, 0.1601], ["O", 0.3007, 0.6534, 0.521], ["O", 0.8862, 0.2199, 0.2092], ["O", 0.0001, 0.6892, 0.7688], ["Hf", 0.0447, 0.9629, 0.6668], ["O", 0.2612, 0.8495, 0.4072], ["O", 0.0516, 0.3141, 0.4266], ["Si", 0.9153, 0.3506, 0.1777], ["O", 0.2905, 0.0694, 0.4204], ["O", 0.8817, 0.3747, 0.0453], ["Si", 0.4464, 0.4565, 0.2244], ["Hf", 0.1378, 0.1672, 0.4207], ["O", 0.8915, 0.4117, 0.7953], ["O", 0.5481, 0.2153, 0.704], ["O", 0.6857, 0.6189, 0.175], ["O", 0.6814, 0.4908, 0.7869], ["O", 0.4746, 0.5457, 0.4987], ["O", 0.5862, 0.7833, 0.4498], ["Si", 0.9185, 0.7137, 0.6604], ["Hf", 0.2025, 0.3454, 0.1947], ["O", 0.0881, 0.9792, 0.0607], ["Si", 0.9273, 0.9577, 0.3564], ["O", 0.4461, 0.2772, 0.8979], ["O", 0.0994, 0.9655, 0.8176], ["O", 0.1886, 0.2019, 0.2617], ["O", 0.8188, 0.956, 0.4437], ["Hf", 0.4214, 0.1832, 0.4564], ["O", 0.2181, 0.2917, 0.8038], ["O", 0.432, 0.912, 0.2564], ["O", 0.2028, 0.3094, 0.032], ["O", 0.4307, 0.0075, 0.8284], ["Si", 0.1836, 0.232, 0.9211], ["O", 0.6954, 0.8221, 0.8332], ["O", 0.3699, 0.1165, 0.6326], ["O", 0.1389, 0.0793, 0.586], ["Hf", 0.5086, 0.0572, 0.2001], ["O", 0.5352, 0.6799, 0.6982], ["O", 0.6562, 0.0067, 0.2758], ["Hf", 0.6523, 0.9407, 0.4434], ["O", 0.1004, 0.7619, 0.0111], ["O", 0.6304, 0.1635, 0.1132], ["Si", 0.5931, 0.5783, 0.08], ["O", 0.4557, 0.1774, 0.295], ["O", 0.0439, 0.3946, 0.1984], ["O", 0.2549, 0.1144, 0.9265], ["O", 0.7698, 0.2709, 0.6868], ["O", 0.3315, 0.6995, 0.2992], ["O", 0.4344, 0.0602, 0.0474], ["Hf", 0.3116, 0.4517, 0.527], ["O", 0.4473, 0.3482, 0.1395], ["O", 0.826, 0.4244, 0.2554], ["O", 0.8963, 0.8534, 0.6607], ["O", 0.9783, 0.6842, 0.5428], ["O", 0.6729, 0.0796, 0.7926], ["Hf", 0.9416, 0.2484, 0.7643], ["Si", 0.3211, 0.8382, 0.2732], ["Hf", 0.5541, 0.2877, 0.0209], ["Si", 0.3539, 0.0184, 0.9431], ["O", 0.3245, 0.4474, 0.2899], ["O", 0.2215, 0.8536, 0.1825], ["Hf", 0.7509, 0.5518, 0.3142], ["Si", 0.2427, 0.7053, 0.4087], ["O", 0.0442, 0.2003, 0.9026], ["Hf", 0.785, 0.4609, 0.6498], ["O", 0.5433, 0.0636, 0.4998], ["Hf", 0.9592, 0.7287, 0.9237], ["O", 0.0142, 0.0577, 0.3909], ["O", 0.9948, 0.8382, 0.3758], ["O", 0.036, 0.287, 0.6418], ["Hf", 0.4702, 0.7231, 0.5556], ["O", 0.4222, 0.8858, 0.6076], ["O", 0.8837, 0.6446, 0.3474], ["Hf", 0.7758, 0.943, 0.7596], ["O", 0.6363, 0.4478, 0.0371], ["O", 0.9201, 0.4516, 0.5541], ["O", 0.8303, 0.6136, 0.9396], ["O", 0.9091, 0.0749, 0.7529], ["O", 0.5619, 0.4619, 0.3124], ["O", 0.3728, 0.4117, 0.6729], ["Si", 0.9907, 0.7063, 0.4084], ["O", 0.6642, 0.9361, 0.6269], ["O", 0.2822, 0.2897, 0.4808], ["O", 0.5817, 0.6503, 0.9656], ["Si", 0.1749, 0.8724, 0.0539], ["Si", 0.0414, 0.3863, 0.5417], ["Hf", 0.991, 0.028, 0.9368], ["O", 0.4703, 0.5662, 0.1433], ["O", 0.8988, 0.8805, 0.8991], ["O", 0.1587, 0.8583, 0.6079], ["O", 0.6931, 0.4831, 0.4857], ["O", 0.8828, 0.9687, 0.2276], ["O", 0.8005, 0.639, 0.6764], ["Si", 0.6694, 0.2179, 0.7704]]}, "structure_after_r2scan": {"lattice_angstrom": [[11.764, -0.395, -0.106], [-0.395, 11.704, -0.115], [-0.106, -0.115, 11.761]], "sites_fractional": [["O", 0.1556, 0.4647, 0.5625], ["O", 0.8446, 0.0718, 0.9984], ["O", 0.6875, 0.2777, 0.8985], ["O", 0.2912, 0.917, 0.9889], ["O", 0.1114, 0.6544, 0.3822], ["O", 0.5154, 0.3296, 0.495], ["Hf", 0.3794, 0.2637, 0.7416], ["Hf", 0.6529, 0.6567, 0.814], ["Si", 0.564, 0.452, 0.4591], ["Hf", 0.7825, 0.4465, 0.9325], ["Hf", 0.5147, 0.026, 0.6819], ["Hf", 0.2683, 0.9663, 0.5507], ["Hf", 0.796, 0.0877, 0.1539], ["O", 0.3044, 0.6476, 0.5113], ["O", 0.8989, 0.2174, 0.1981], ["O", 0.9983, 0.6989, 0.7646], ["Hf", 0.0387, 0.9811, 0.6611], ["O", 0.2662, 0.8428, 0.4073], ["O", 0.0482, 0.3017, 0.4379], ["Si", 0.9178, 0.3528, 0.1755], ["O", 0.2873, 0.0648, 0.4134], ["O", 0.8834, 0.3828, 0.0454], ["Si", 0.4515, 0.4481, 0.2256], ["Hf", 0.1407, 0.1667, 0.414], ["O", 0.8913, 0.4176, 0.8018], ["O", 0.5493, 0.2133, 0.7058], ["O", 0.6932, 0.61, 0.1737], ["O", 0.6803, 0.483, 0.7847], ["O", 0.48, 0.5468, 0.4997], ["O", 0.5728, 0.7898, 0.4473], ["Si", 0.9144, 0.7222, 0.6585], ["Hf", 0.2007, 0.3538, 0.1921], ["O", 0.086, 0.978, 0.0603], ["Si", 0.9233, 0.9487, 0.3517], ["O", 0.4468, 0.2836, 0.894], ["O", 0.1004, 0.9855, 0.8105], ["O", 0.1839, 0.2086, 0.2549], ["O", 0.8184, 0.9402, 0.4411], ["Hf", 0.4247, 0.1784, 0.4563], ["O", 0.226, 0.2814, 0.8005], ["O", 0.429, 0.9106, 0.2462], ["O", 0.2085, 0.3315, 0.0276], ["O", 0.4159, 0.0277, 0.8268], ["Si", 0.188, 0.2415, 0.9234], ["O", 0.6935, 0.8194, 0.8367], ["O", 0.371, 0.1133, 0.6252], ["O", 0.1449, 0.0885, 0.58], ["Hf", 0.5173, 0.0566, 0.2004], ["O", 0.5361, 0.6793, 0.6983], ["O", 0.6576, 0.0094, 0.2812], ["Hf", 0.6519, 0.9435, 0.4459], ["O", 0.1054, 0.7631, 0.0048], ["O", 0.6431, 0.1607, 0.1171], ["Si", 0.5962, 0.5689, 0.0785], ["O", 0.4691, 0.1716, 0.2988], ["O", 0.0467, 0.4044, 0.2025], ["O", 0.2489, 0.125, 0.9493], ["O", 0.7711, 0.2666, 0.693], ["O", 0.3168, 0.6959, 0.2865], ["O", 0.4465, 0.0925, 0.0416], ["Hf", 0.3157, 0.4475, 0.5272], ["O", 0.4518, 0.336, 0.1448], ["O", 0.8243, 0.4103, 0.2561], ["O", 0.8888, 0.8588, 0.6614], ["O", 0.968, 0.6922, 0.5401], ["O", 0.6668, 0.0758, 0.7946], ["Hf", 0.9386, 0.2549, 0.7765], ["Si", 0.3155, 0.8362, 0.2699], ["Hf", 0.5476, 0.271, 0.0234], ["Si", 0.3514, 0.0385, 0.9469], ["O", 0.3311, 0.444, 0.2916], ["O", 0.2117, 0.8588, 0.1872], ["Hf", 0.7507, 0.5368, 0.3105], ["Si", 0.2414, 0.6984, 0.4033], ["O", 0.0467, 0.2096, 0.9094], ["Hf", 0.7894, 0.4602, 0.6533], ["O", 0.5433, 0.063, 0.5035], ["Hf", 0.9598, 0.7315, 0.92], ["O", 0.0113, 0.053, 0.3908], ["O", 0.9942, 0.8345, 0.3642], ["O", 0.034, 0.2888, 0.6558], ["Hf", 0.4678, 0.7253, 0.5596], ["O", 0.4113, 0.8834, 0.6115], ["O", 0.8838, 0.6351, 0.3429], ["Hf", 0.7716, 0.9436, 0.7625], ["O", 0.6337, 0.4393, 0.0364], ["O", 0.9252, 0.4462, 0.5617], ["O", 0.8243, 0.6171, 0.935], ["O", 0.9066, 0.0787, 0.7547], ["O", 0.565, 0.4588, 0.3172], ["O", 0.3785, 0.4124, 0.6722], ["Si", 0.9884, 0.7058, 0.4067], ["O", 0.659, 0.9359, 0.6282], ["O", 0.2871, 0.2848, 0.4763], ["O", 0.5835, 0.6396, 0.9651], ["Si", 0.1744, 0.8786, 0.0563], ["Si", 0.0419, 0.3803, 0.5502], ["Hf", 0.9963, 0.0316, 0.9359], ["O", 0.4755, 0.5566, 0.1443], ["O", 0.904, 0.8797, 0.895], ["O", 0.1394, 0.8683, 0.6028], ["O", 0.6986, 0.4842, 0.4884], ["O", 0.8762, 0.9622, 0.2241], ["O", 0.7979, 0.6388, 0.6775], ["Si", 0.6694, 0.2144, 0.7746]]}, "run_times": ["r²SCAN and HSE06 on the channel in our DFT code, 2 runs (3 to 12 atoms): 24 to 45 s each on 16 vCPUs (AMD EPYC, Intel Xeon).", "melt, quench and vibrations of the glass with PET-MAD, 6 runs (105 atoms): 1,187 to 1,259 s each on 4 vCPUs (Intel Xeon).", "r²SCAN relaxation of the glass in our DFT code, 6 runs (105 atoms): 178 to 429 s each on 16 vCPUs (AMD EPYC, Intel Xeon).", "levels of the glass in our DFT code, once with HSE06 and twice with dielectric-dependent PBE0, 6 runs (105 atoms): 356 to 573 s each on 16 vCPUs (AMD EPYC, Intel Xeon).", "melt and quench of the film with PET-MAD, 16 runs (138 atoms): 2,014 to 2,903 s each on 4 vCPUs (AMD EPYC).", "relaxation of the sheet on the film with PET-MAD and D3, 16 runs (174 atoms): 457 to 804 s each on 4 vCPUs (AMD EPYC).", "r²SCAN+rVV10 relaxation of the stack in our DFT code, 16 runs (174 atoms): 129 to 276 s each on 16 vCPUs (AMD EPYC, Intel Xeon)."]}